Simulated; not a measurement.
{"material": "Cd on ZnTe(001)", "family": "semiconductors under one contact", "design": {"semiconductor": "ZnTe", "face": "(001)", "contact": "Cd"}, "name": "Cd on ZnTe(001)", "semiconductor": "ZnTe", "semiconductor_face": "(001)", "contact": "Cd", "contact_structure": "hcp", "contact_space_group": "P6_3/mmc", "spin": "none, so any magnetic order is left out", "terminating_element": null, "segregated_element": null, "method": "Periodic cells of alternating semiconductor and contact, each with two interfaces and its own orientation of the contact, which takes the strain. The learned potential PET-MAD chose each cell's endings and arrangement. Our DFT code then relaxed all but the semiconductor's middle in r²SCAN (PAW, 480 eV). A barrier joins r²SCAN's Fermi level to the bulk's HSE06 band edges through the electrostatic potential in that middle, with spin–orbit coupling in the valence edge. It and the interface energy are means of the cell's two interfaces. The interface energy is against the bulk semiconductor and the strained contact, whose strain energy is the learned potential's, at the chemical potentials given, which are in the middle of any range that is left free, and against the pure element for any added atoms. That with no reservoir has each cell at the potentials that favour it least, of those that the two crystals allow. A relaxation has settled once its forces are under 0.12 eV/Å and the next step promises under 0.03 eV, or once they are under 0.35 eV/Å and two steps have gained under 0.03 eV.", "check_against_measurements": {"summary": "The calculated electron barriers were compared with 84 published values, for cleanly laid metals and a few silicides on 16 semiconductors, and their difference between two semiconductors under one contact was 0.42 eV off (root mean square), or 0.38 eV without two partly finished cases. Diamond, SiC, GaN and ZnO were then set aside, as their barriers had been 0.6 to 1.2 eV off in separate checks of changing the contact, and on the other eleven it was 0.30 eV off, against 0.58 eV for predicting none, with barriers that were 0.16 eV too low on average, and nearly 0.4 eV on ZnS, ZnTe and CdTe. The difference between two contacts on one III–V crystal was worse than predicting none, and so was that between two nitrides or other such compounds on Si or Ge. On Ge, counting a later comparison, six of the seven contacts that were calculated under 0.35 eV measure 0.49 to 0.60. The ordered alloys, InAs, GaSb, AlSb, AlP, BP, BAs, BeTe, CdSe, the polar faces of CdS, compound contacts on any of these but Si and Ge, hole barriers, interface energies and the effect of changing the face are unchecked.", "properties": {"electron barrier": {"bar": "missed, with an error in a change of 0.42 eV, against a bar of 0.40 and 1.50 for predicting no change, once two partly finished cases are counted", "least_change_taken_as_resolved": "0.45 eV"}}, "failed": {"a barrier's change between two contacts on one III–V crystal": "an error in a change of 0.22 eV, against a bar of 0.40 and 0.17 for predicting no change", "a barrier's change between two nitrides or other such compounds on Si or Ge": "an error in a change of 0.36 eV, against a bar of 0.40 and 0.26 for predicting no change"}}, "notes": ["every interface is clean and at 0 K; the search lets the outer 3 to 4 Å of each crystal mix, which for a reactive metal can take up most or all of the contact, as that may be only 11 Å thick", "the search is short and can miss the lowest arrangement, and the barriers have no image lowering or band bending", "the k-mesh is shifted to leave out the zone's centre, so states at a band's very edge aren't sampled; a negative barrier means that the Fermi level lies in the band, and its size is rough", "VASP supplied the band edges' small steps from the k-mesh to the true extrema, and the spin–orbit shift"], "caution": "Some of these results are doubtful; see the notes after them.", "electron_barrier_eV": 1.15, "hole_barrier_eV": 0.81, "hse06_band_gap_eV": 1.96, "interface_energy_J_per_m2": 0.23, "interface_energy_with_no_reservoir_J_per_m2": 0.53, "values_are": "means over the cells", "cells_without_a_result": 0, "barrier_standard_error_eV": 0.07, "barrier_standard_error_is": "from the 0.14 eV by which such a contact's cells usually scatter", "chemical_potentials_against_the_elements_eV": {"Zn": -0.57, "Te": -0.57, "Cd": 0.0}, "cells": [{"contact_face": "(0001)", "contact_strains_percent": [1.0, -2.8], "area_angstrom2": 112.2, "formula": "Cd66Te56Zn48", "electron_barrier_eV": 1.18, "hole_barrier_eV": 0.78, "interface_energy_J_per_m2": 0.23, "rough_electron_barriers_at_the_semiconductors_upper_and_lower_faces_from_the_field_in_its_middle_eV": [1.28, 1.08], "k_mesh": [4, 2, 1], "largest_force_eV_per_angstrom": 0.05, "relaxation_settled": true, "thickest_mixed_layer_angstrom": 1.9, "contact_atoms": 66, "contact_atoms_over_3.6_angstrom_from_the_semiconductors": 48, "structure_from_the_learned_potential": {"lattice_angstrom": [[-8.647, 0.0, 0.0], [-4.324, -12.971, 0.0], [-2.78, 1.091, 41.184]], "species": ["Cd", "Cd", "Cd", "Cd", "Cd", "Cd", "Cd", "Cd", "Cd", "Cd", "Cd", "Cd", "Cd", "Cd", "Cd", "Cd", "Cd", "Cd", "Cd", "Cd", "Cd", "Te", "Te", "Te", "Te", "Te", "Te", "Zn", "Zn", "Zn", "Zn", "Zn", "Zn", "Te", "Te", "Te", "Te", "Te", "Te", "Zn", "Zn", "Zn", "Zn", "Zn", "Zn", "Te", "Te", "Te", "Te", "Te", "Te", "Zn", "Zn", "Zn", "Zn", "Zn", "Zn", "Te", "Te", "Te", "Te", "Te", "Te", "Zn", "Zn", "Zn", "Zn", "Zn", "Zn", "Te", "Te", "Te", "Te", "Te", "Te", "Zn", "Zn", "Zn", "Zn", "Zn", "Zn", "Te", "Te", "Te", "Te", "Te", "Te", "Zn", "Zn", "Zn", "Zn", "Zn", "Zn", "Te", "Te", "Te", "Te", "Te", "Te", "Zn", "Zn", "Zn", "Zn", "Zn", "Zn", "Te", "Te", "Te", "Te", "Te", "Te", "Zn", "Zn", "Zn", "Zn", "Zn", "Zn", "Te", "Te", "Te", "Te", "Te", "Te", "Cd", "Cd", "Cd", "Cd", "Cd", "Cd", "Cd", "Te", "Te", "Cd", "Cd", "Cd", "Cd", "Cd", "Cd", "Cd", "Cd", "Cd", "Cd", "Cd", "Cd", "Cd", "Cd", "Cd", "Cd", "Cd", "Cd", "Cd", "Cd", "Cd", "Cd", "Cd", "Cd", "Cd", "Cd", "Cd", "Cd", "Cd", "Cd", "Cd", "Cd", "Cd", "Cd", "Cd", "Cd", "Cd", "Cd"], "cartesian_positions_angstrom": [[-4.989, -3.584, -17.58], [-0.675, -1.011, -17.509], [-5.055, -8.77, -17.465], [-7.85, -3.576, -17.432], [-3.541, -0.994, -17.427], [-12.217, -11.35, -17.265], [-9.351, -11.349, -17.295], [-7.894, -8.78, -17.529], [-3.566, -6.161, -17.456], [-9.321, -6.173, -17.286], [-10.79, -8.752, -17.103], [-6.438, -6.197, -17.063], [-2.117, -3.515, -16.906], [-6.462, -11.33, -16.837], [-6.441, -1.116, -16.709], [-12.792, -12.948, -14.816], [-8.831, -12.946, -14.782], [-3.995, -4.354, -14.846], [-8.95, -4.362, -14.775], [-3.673, -8.648, -14.704], [-9.276, -8.644, -14.7], [-8.646, -2.154, -13.011], [-4.308, -2.18, -13.018], [-4.312, -6.471, -13.009], [-4.307, -10.81, -12.979], [-8.651, -10.806, -12.974], [-8.652, -6.49, -12.97], [-6.476, -2.177, -11.479], [-2.156, -2.134, -11.464], [-6.471, -6.482, -11.453], [-6.475, -10.797, -11.447], [-10.807, -10.835, -11.425], [-2.169, -6.457, -11.438], [-6.48, -4.323, -9.941], [-6.478, -8.638, -9.937], [-10.809, -8.642, -9.942], [-6.482, -12.958, -9.935], [-6.479, -0.028, -9.931], [-2.158, -4.295, -9.934], [-4.319, -4.317, -8.399], [-8.648, -8.642, -8.403], [-8.643, -4.32, -8.401], [-4.319, 0.001, -8.396], [-4.315, -8.645, -8.396], [-8.642, -0.002, -8.398], [-8.647, -6.483, -6.883], [-8.647, -2.162, -6.879], [-4.323, -6.482, -6.882], [-4.323, -2.16, -6.877], [-8.647, -10.805, -6.883], [-4.323, -10.81, -6.882], [-6.486, -10.809, -5.35], [-6.486, -6.486, -5.35], [-10.809, -10.809, -5.35], [-2.162, -6.486, -5.35], [-2.162, -2.162, -5.35], [-6.486, -2.162, -5.35], [-6.486, -8.647, -3.822], [-6.486, -4.324, -3.822], [-10.809, -8.647, -3.822], [-2.162, -4.324, -3.822], [-2.162, 0.0, -3.822], [-6.486, 0.0, -3.822], [-4.324, -12.971, -2.293], [-4.324, -8.647, -2.293], [-8.647, -12.971, -2.293], [-8.647, -8.647, -2.293], [-8.647, -4.324, -2.293], [-4.324, -4.324, -2.293], [-4.324, -10.809, -0.764], [-4.324, -6.486, -0.764], [-8.647, -10.809, -0.764], [-8.647, -6.486, -0.764], [-8.647, -2.162, -0.764], [-4.324, -2.162, -0.764], [-6.486, -2.162, 0.764], [-10.809, -10.809, 0.764], [-2.162, -2.162, 0.764], [-6.486, -10.809, 0.764], [-6.486, -6.486, 0.764], [-2.162, -6.486, 0.764], [-6.486, 0.0, 2.293], [-10.809, -8.647, 2.293], [-2.162, 0.0, 2.293], [-6.486, -8.647, 2.293], [-6.486, -4.324, 2.293], [-2.162, -4.324, 2.293], [-4.324, -4.324, 3.822], [-8.647, -12.971, 3.822], [-8.647, -4.324, 3.822], [-4.324, -12.971, 3.822], [-4.324, -8.647, 3.822], [-8.647, -8.647, 3.822], [-4.324, -2.162, 5.35], [-8.647, -10.809, 5.35], [-8.647, -2.162, 5.35], [-4.324, -10.809, 5.35], [-4.324, -6.486, 5.35], [-8.647, -6.486, 5.35], [-10.81, -6.466, 6.889], [-2.165, -2.164, 6.884], [-6.486, -6.462, 6.855], [-6.483, -2.16, 6.881], [-10.809, -10.806, 6.881], [-6.486, -10.86, 6.868], [-6.49, -8.658, 8.307], [-10.814, -8.64, 8.405], [-6.488, -4.325, 8.406], [-2.172, -4.304, 8.442], [-6.494, -0.001, 8.421], [-2.163, -0.026, 8.45], [-8.589, -8.646, 9.858], [-4.391, -8.663, 9.861], [-4.344, -4.348, 9.965], [-4.34, -0.031, 9.965], [-8.649, -4.255, 9.964], [-8.645, -0.095, 9.993], [-4.362, -10.792, 11.405], [-8.64, -10.768, 11.417], [-8.628, -6.503, 11.394], [-4.38, -6.55, 11.43], [-4.43, -2.183, 11.529], [-8.342, -2.183, 11.563], [-2.065, -2.571, 12.974], [-10.823, -10.101, 13.082], [-10.8, -7.131, 13.093], [-6.499, -10.662, 13.244], [-6.559, -6.206, 13.273], [-5.261, -1.932, 14.278], [-8.57, -1.522, 14.823], [-2.209, -4.834, 14.764], [-10.916, -12.313, 14.904], [-7.177, -4.012, 15.151], [-6.393, -8.439, 15.275], [-9.241, -8.485, 15.306], [-3.522, -8.628, 15.388], [-2.639, -0.971, 15.482], [-4.844, -5.762, 15.54], [-5.043, -11.278, 15.702], [-8.112, -11.243, 15.667], [-4.811, -2.553, 17.109], [-9.317, -5.052, 17.314], [-7.83, -2.479, 17.781], [-7.852, -7.62, 17.921], [-10.719, -7.612, 17.99], [-4.971, -7.636, 18.08], [-6.373, 0.017, 18.007], [-3.494, -10.294, 18.232], [-4.937, -12.915, 18.248], [-9.301, -10.297, 18.297], [-6.434, -5.011, 18.066], [-3.517, 0.051, 18.2], [-6.4, -10.228, 18.437], [-2.064, -2.553, 18.343], [-3.51, -5.005, 18.349], [-7.814, -0.725, 21.047], [-2.052, -0.717, 20.955], [-9.241, -3.349, 21.005], [-4.942, -0.748, 20.767], [-3.536, -3.296, 21.239], [-2.01, -5.888, 20.901], [-6.35, -3.292, 20.653], [-4.924, -5.892, 21.038], [-3.482, -8.487, 20.94], [-7.811, -5.888, 20.718], [-6.337, -8.462, 21.13], [-4.92, -11.139, 21.236], [-9.226, -8.475, 20.874], [-7.821, -11.072, 21.182], [-10.678, -11.078, 21.165]]}, "structure_relaxed_in_r2scan": {"lattice_angstrom": [[-8.647, 0.0, 0.0], [-4.324, -12.971, 0.0], [-2.748, 1.05, 41.133]], "species": ["Cd", "Cd", "Cd", "Cd", "Cd", "Cd", "Cd", "Cd", "Cd", "Cd", "Cd", "Cd", "Cd", "Cd", "Cd", "Cd", "Cd", "Cd", "Cd", "Cd", "Cd", "Te", "Te", "Te", "Te", "Te", "Te", "Zn", "Zn", "Zn", "Zn", "Zn", "Zn", "Te", "Te", "Te", "Te", "Te", "Te", "Zn", "Zn", "Zn", "Zn", "Zn", "Zn", "Te", "Te", "Te", "Te", "Te", "Te", "Zn", "Zn", "Zn", "Zn", "Zn", "Zn", "Te", "Te", "Te", "Te", "Te", "Te", "Zn", "Zn", "Zn", "Zn", "Zn", "Zn", "Te", "Te", "Te", "Te", "Te", "Te", "Zn", "Zn", "Zn", "Zn", "Zn", "Zn", "Te", "Te", "Te", "Te", "Te", "Te", "Zn", "Zn", "Zn", "Zn", "Zn", "Zn", "Te", "Te", "Te", "Te", "Te", "Te", "Zn", "Zn", "Zn", "Zn", "Zn", "Zn", "Te", "Te", "Te", "Te", "Te", "Te", "Zn", "Zn", "Zn", "Zn", "Zn", "Zn", "Te", "Te", "Te", "Te", "Te", "Te", "Cd", "Cd", "Cd", "Cd", "Cd", "Cd", "Cd", "Te", "Te", "Cd", "Cd", "Cd", "Cd", "Cd", "Cd", "Cd", "Cd", "Cd", "Cd", "Cd", "Cd", "Cd", "Cd", "Cd", "Cd", "Cd", "Cd", "Cd", "Cd", "Cd", "Cd", "Cd", "Cd", "Cd", "Cd", "Cd", "Cd", "Cd", "Cd", "Cd", "Cd", "Cd", "Cd", "Cd", "Cd", "Cd", "Cd"], "cartesian_positions_angstrom": [[-5.008, -3.564, -17.485], [-0.694, -0.993, -17.557], [-5.059, -8.737, -17.431], [-7.856, -3.563, -17.376], [-3.537, -0.986, -17.376], [-12.222, -11.312, -17.421], [-9.365, -11.308, -17.292], [-7.895, -8.753, -17.437], [-3.59, -6.16, -17.612], [-9.34, -6.174, -17.296], [-10.812, -8.713, -17.024], [-6.446, -6.148, -17.268], [-2.116, -3.515, -16.994], [-6.462, -11.339, -17.068], [-6.441, -1.064, -16.77], [-12.779, -12.943, -14.901], [-8.938, -12.973, -14.774], [-3.825, -4.382, -14.85], [-9.158, -4.361, -14.755], [-3.562, -8.652, -14.588], [-9.29, -8.65, -14.652], [-8.646, -2.142, -13.032], [-4.305, -2.211, -13.014], [-4.32, -6.454, -12.988], [-4.334, -10.858, -12.991], [-8.643, -10.836, -12.963], [-8.637, -6.475, -12.959], [-6.479, -2.195, -11.5], [-2.151, -2.134, -11.481], [-6.475, -6.468, -11.442], [-6.479, -10.825, -11.441], [-10.818, -10.857, -11.45], [-2.162, -6.465, -11.443], [-6.484, -4.317, -9.925], [-6.477, -8.648, -9.945], [-10.816, -8.66, -9.95], [-6.485, -12.978, -9.92], [-6.482, -0.041, -9.937], [-2.153, -4.3, -9.934], [-4.313, -4.317, -8.407], [-8.653, -8.65, -8.42], [-8.65, -4.324, -8.4], [-4.328, -0.006, -8.401], [-4.316, -8.65, -8.405], [-8.639, -0.01, -8.404], [-8.648, -6.491, -6.884], [-8.647, -2.165, -6.872], [-4.323, -6.484, -6.884], [-4.323, -2.164, -6.872], [-8.648, -10.808, -6.885], [-4.322, -10.814, -6.882], [-6.486, -10.809, -5.35], [-6.486, -6.486, -5.35], [-10.809, -10.809, -5.35], [-2.162, -6.486, -5.35], [-2.162, -2.162, -5.35], [-6.486, -2.162, -5.35], [-6.486, -8.647, -3.822], [-6.486, -4.324, -3.822], [-10.809, -8.647, -3.822], [-2.162, -4.324, -3.822], [-2.162, 0.0, -3.822], [-6.486, 0.0, -3.822], [-4.324, -12.971, -2.293], [-4.324, -8.647, -2.293], [-8.647, -12.971, -2.293], [-8.647, -8.647, -2.293], [-8.647, -4.324, -2.293], [-4.324, -4.324, -2.293], [-4.324, -10.809, -0.764], [-4.324, -6.486, -0.764], [-8.647, -10.809, -0.764], [-8.647, -6.486, -0.764], [-8.647, -2.162, -0.764], [-4.324, -2.162, -0.764], [-6.486, -2.162, 0.764], [-10.809, -10.809, 0.764], [-2.162, -2.162, 0.764], [-6.486, -10.809, 0.764], [-6.486, -6.486, 0.764], [-2.162, -6.486, 0.764], [-6.486, 0.0, 2.293], [-10.809, -8.647, 2.293], [-2.162, 0.0, 2.293], [-6.486, -8.647, 2.293], [-6.486, -4.324, 2.293], [-2.162, -4.324, 2.293], [-4.324, -4.324, 3.822], [-8.647, -12.971, 3.822], [-8.647, -4.324, 3.822], [-4.324, -12.971, 3.822], [-4.324, -8.647, 3.822], [-8.647, -8.647, 3.822], [-4.324, -2.162, 5.35], [-8.647, -10.809, 5.35], [-8.647, -2.162, 5.35], [-4.324, -10.809, 5.35], [-4.324, -6.486, 5.35], [-8.647, -6.486, 5.35], [-10.81, -6.476, 6.897], [-2.167, -2.162, 6.889], [-6.487, -6.453, 6.859], [-6.483, -2.156, 6.889], [-10.81, -10.803, 6.891], [-6.486, -10.864, 6.869], [-6.494, -8.657, 8.303], [-10.824, -8.642, 8.422], [-6.494, -4.321, 8.415], [-2.179, -4.308, 8.437], [-6.5, 0.003, 8.427], [-2.176, -0.02, 8.452], [-8.585, -8.653, 9.866], [-4.411, -8.65, 9.882], [-4.34, -4.353, 9.976], [-4.349, -0.045, 9.981], [-8.664, -4.248, 9.963], [-8.66, -0.089, 9.994], [-4.374, -10.792, 11.423], [-8.658, -10.774, 11.442], [-8.629, -6.502, 11.39], [-4.436, -6.539, 11.455], [-4.48, -2.188, 11.542], [-8.374, -2.175, 11.56], [-2.11, -2.509, 12.991], [-10.844, -10.04, 13.098], [-10.819, -7.13, 13.056], [-6.517, -10.693, 13.266], [-6.629, -6.199, 13.349], [-5.219, -1.919, 14.37], [-8.562, -1.569, 14.8], [-2.202, -4.869, 14.759], [-10.93, -12.253, 14.925], [-7.114, -3.97, 15.217], [-6.396, -8.457, 15.225], [-9.237, -8.395, 15.392], [-3.532, -8.602, 15.404], [-2.642, -0.922, 15.47], [-4.837, -5.76, 15.556], [-5.062, -11.389, 15.679], [-8.159, -11.211, 15.706], [-4.813, -2.515, 17.216], [-9.288, -5.061, 17.308], [-7.801, -2.466, 17.787], [-7.814, -7.632, 18.034], [-10.686, -7.661, 18.012], [-4.934, -7.663, 18.029], [-6.349, 0.059, 17.948], [-3.446, -10.316, 18.144], [-4.89, -12.934, 18.368], [-9.271, -10.305, 18.425], [-6.403, -5.013, 18.076], [-3.488, 0.039, 18.197], [-6.365, -10.278, 18.318], [-2.041, -2.548, 18.337], [-3.45, -5.013, 18.298], [-7.797, -0.705, 21.184], [-2.033, -0.73, 20.978], [-9.236, -3.324, 21.021], [-4.958, -0.719, 20.702], [-3.544, -3.284, 21.215], [-2.004, -5.875, 20.93], [-6.358, -3.27, 20.673], [-4.903, -5.909, 20.994], [-3.473, -8.473, 20.864], [-7.785, -5.868, 20.721], [-6.33, -8.454, 21.052], [-4.89, -11.112, 21.124], [-9.233, -8.448, 20.842], [-7.792, -11.079, 21.062], [-10.661, -11.068, 21.239]]}}, {"contact_face": "(0001)", "contact_strains_percent": [3.1, -0.8], "area_angstrom2": 93.5, "formula": "Cd58Te45Zn40", "electron_barrier_eV": 1.06, "hole_barrier_eV": 0.9, "interface_energy_J_per_m2": 0.21, "k_mesh": [4, 2, 1], "largest_force_eV_per_angstrom": 0.043, "relaxation_settled": true, "thickest_mixed_layer_angstrom": 0.0, "contact_atoms": 58, "contact_atoms_over_3.6_angstrom_from_the_semiconductors": 48, "structure_from_the_learned_potential": {"lattice_angstrom": [[4.324, 4.324, 0.0], [-12.971, 8.647, 0.0], [3.141, -2.169, 41.196]], "species": ["Cd", "Cd", "Cd", "Cd", "Cd", "Cd", "Cd", "Cd", "Cd", "Cd", "Cd", "Cd", "Cd", "Cd", "Cd", "Cd", "Cd", "Te", "Te", "Te", "Te", "Te", "Zn", "Zn", "Zn", "Zn", "Zn", "Te", "Te", "Te", "Te", "Te", "Zn", "Zn", "Zn", "Zn", "Zn", "Te", "Te", "Te", "Te", "Te", "Zn", "Zn", "Zn", "Zn", "Zn", "Te", "Te", "Te", "Te", "Te", "Zn", "Zn", "Zn", "Zn", "Zn", "Te", "Te", "Te", "Te", "Te", "Zn", "Zn", "Zn", "Zn", "Zn", "Te", "Te", "Te", "Te", "Te", "Zn", "Zn", "Zn", "Zn", "Zn", "Te", "Te", "Te", "Te", "Te", "Zn", "Zn", "Zn", "Zn", "Zn", "Te", "Te", "Te", "Te", "Te", "Zn", "Zn", "Zn", "Zn", "Zn", "Te", "Te", "Te", "Te", "Te", "Cd", "Cd", "Cd", "Cd", "Cd", "Cd", "Cd", "Cd", "Cd", "Cd", "Cd", "Cd", "Cd", "Cd", "Cd", "Cd", "Cd", "Cd", "Cd", "Cd", "Cd", "Cd", "Cd", "Cd", "Cd", "Cd", "Cd", "Cd", "Cd", "Cd", "Cd", "Cd", "Cd", "Cd", "Cd", "Cd", "Cd", "Cd", "Cd", "Cd", "Cd"], "cartesian_positions_angstrom": [[-4.698, 8.57, -17.578], [-8.171, 12.151, -17.378], [-3.913, 5.773, -17.321], [-1.053, 5.065, -17.155], [-7.504, 9.313, -17.304], [-9.678, 7.071, -17.167], [-0.268, 2.174, -17.092], [-3.129, 2.861, -17.156], [1.934, 4.298, -17.091], [-10.417, 10.024, -17.03], [-6.777, 6.458, -17.095], [-1.793, 7.884, -17.044], [-8.956, 8.666, -14.782], [-3.669, 8.693, -14.847], [-4.44, 4.302, -14.782], [3.726, 4.379, -14.757], [0.397, 4.281, -14.68], [-4.291, 6.528, -13.059], [-8.637, 6.476, -13.029], [-8.664, 10.843, -13.018], [0.017, 6.483, -12.948], [-0.007, 2.131, -12.921], [-6.465, 6.538, -11.502], [-6.482, 10.793, -11.482], [-10.777, 10.776, -11.427], [-2.177, 6.47, -11.454], [-2.168, 2.199, -11.395], [-6.479, 4.354, -9.984], [2.162, 4.315, -9.935], [-10.796, 8.614, -9.937], [-6.481, 8.657, -9.946], [-2.166, 4.35, -9.901], [-4.305, 8.659, -8.428], [-8.643, 12.964, -8.408], [-4.346, 4.338, -8.402], [-8.638, 8.639, -8.402], [0.01, 4.328, -8.388], [0.002, 2.154, -6.887], [-8.643, 6.479, -6.887], [-8.646, 10.804, -6.888], [-0.002, 6.497, -6.884], [-4.326, 6.504, -6.894], [-6.486, 10.809, -5.35], [-2.162, 6.486, -5.35], [-6.486, 6.486, -5.35], [2.162, 2.162, -5.35], [-2.162, 2.162, -5.35], [-10.809, 8.647, -3.822], [-2.162, 8.647, -3.822], [-6.486, 8.647, -3.822], [2.162, 4.324, -3.822], [-2.162, 4.324, -3.822], [-4.324, 8.647, -2.293], [0.0, 4.324, -2.293], [-4.324, 4.324, -2.293], [-8.647, 8.647, -2.293], [4.324, 4.324, -2.293], [-8.647, 6.486, -0.764], [0.0, 6.486, -0.764], [-4.324, 6.486, -0.764], [-8.647, 10.809, -0.764], [0.0, 2.162, -0.764], [-2.162, 6.486, 0.764], [2.162, 2.162, 0.764], [-2.162, 2.162, 0.764], [-6.486, 6.486, 0.764], [-6.486, 10.809, 0.764], [-2.162, 8.647, 2.293], [2.162, 4.324, 2.293], [-2.162, 4.324, 2.293], [-6.486, 8.647, 2.293], [-10.809, 8.647, 2.293], [0.0, 4.324, 3.822], [-8.647, 8.647, 3.822], [4.324, 4.324, 3.822], [-4.324, 4.324, 3.822], [-4.324, 8.647, 3.822], [0.0, 6.486, 5.35], [-8.647, 10.809, 5.35], [0.0, 2.162, 5.35], [-4.324, 6.486, 5.35], [-8.647, 6.486, 5.35], [2.164, 2.16, 6.869], [-6.487, 6.506, 6.866], [-6.489, 10.798, 6.876], [-2.159, 2.164, 6.874], [-2.162, 6.472, 6.862], [-2.184, 8.65, 8.365], [-10.819, 8.645, 8.406], [-2.146, 4.324, 8.41], [2.185, 4.317, 8.405], [-6.51, 8.648, 8.433], [-4.357, 4.32, 9.863], [-4.311, 8.671, 9.912], [0.036, 4.3, 9.921], [-8.691, 8.632, 9.948], [0.012, 0.009, 9.945], [-4.342, 6.472, 11.394], [0.017, 6.504, 11.411], [-8.655, 10.801, 11.476], [-8.688, 6.464, 11.509], [-0.016, 2.176, 11.5], [-2.163, 6.115, 13.152], [-6.541, 10.192, 13.27], [2.162, 2.404, 13.29], [-6.474, 6.537, 13.254], [-2.208, 2.77, 13.228], [-5.424, 8.343, 15.315], [1.004, 3.98, 15.539], [-9.026, 11.876, 15.559], [-8.402, 8.961, 15.488], [-1.9, 4.585, 15.534], [-4.791, 5.362, 15.539], [0.202, 6.782, 15.633], [-2.646, 7.581, 15.694], [-11.247, 9.677, 15.865], [-1.132, 1.708, 15.81], [-7.683, 6.117, 15.89], [-6.204, 11.182, 16.012], [-5.041, 10.026, 18.576], [-6.456, 5.001, 18.47], [-7.19, 7.918, 18.345], [-4.338, 7.152, 18.316], [-1.414, 6.435, 18.366], [1.448, 5.71, 18.532], [-0.002, 0.658, 18.605], [-3.582, 4.265, 18.275], [-0.693, 3.548, 18.307], [2.177, 2.843, 18.39], [-7.963, 10.754, 18.537], [-10.071, 8.606, 18.599], [-6.233, 11.232, 21.268], [-7.65, 6.173, 21.249], [-8.362, 9.046, 21.335], [-5.515, 8.285, 21.155], [-2.624, 7.605, 21.035], [0.316, 6.902, 21.27], [-1.17, 1.853, 21.278], [-4.77, 5.418, 21.166], [-1.893, 4.712, 20.976], [1.002, 4.015, 21.188], [-9.093, 11.928, 21.376], [-11.253, 9.81, 21.252]]}, "structure_relaxed_in_r2scan": {"lattice_angstrom": [[4.324, 4.324, 0.0], [-12.971, 8.647, 0.0], [3.24, -2.257, 41.164]], "species": ["Cd", "Cd", "Cd", "Cd", "Cd", "Cd", "Cd", "Cd", "Cd", "Cd", "Cd", "Cd", "Cd", "Cd", "Cd", "Cd", "Cd", "Te", "Te", "Te", "Te", "Te", "Zn", "Zn", "Zn", "Zn", "Zn", "Te", "Te", "Te", "Te", "Te", "Zn", "Zn", "Zn", "Zn", "Zn", "Te", "Te", "Te", "Te", "Te", "Zn", "Zn", "Zn", "Zn", "Zn", "Te", "Te", "Te", "Te", "Te", "Zn", "Zn", "Zn", "Zn", "Zn", "Te", "Te", "Te", "Te", "Te", "Zn", "Zn", "Zn", "Zn", "Zn", "Te", "Te", "Te", "Te", "Te", "Zn", "Zn", "Zn", "Zn", "Zn", "Te", "Te", "Te", "Te", "Te", "Zn", "Zn", "Zn", "Zn", "Zn", "Te", "Te", "Te", "Te", "Te", "Zn", "Zn", "Zn", "Zn", "Zn", "Te", "Te", "Te", "Te", "Te", "Cd", "Cd", "Cd", "Cd", "Cd", "Cd", "Cd", "Cd", "Cd", "Cd", "Cd", "Cd", "Cd", "Cd", "Cd", "Cd", "Cd", "Cd", "Cd", "Cd", "Cd", "Cd", "Cd", "Cd", "Cd", "Cd", "Cd", "Cd", "Cd", "Cd", "Cd", "Cd", "Cd", "Cd", "Cd", "Cd", "Cd", "Cd", "Cd", "Cd", "Cd"], "cartesian_positions_angstrom": [[-4.725, 8.611, -17.38], [-8.224, 12.214, -17.375], [-3.96, 5.789, -17.406], [-1.076, 5.048, -17.212], [-7.512, 9.384, -17.313], [-9.706, 7.142, -17.222], [-0.303, 2.188, -17.245], [-3.198, 2.88, -17.254], [1.909, 4.319, -17.078], [-10.414, 10.063, -17.152], [-6.822, 6.5, -17.295], [-1.828, 7.885, -17.083], [-8.964, 8.606, -14.823], [-3.378, 8.695, -14.723], [-4.726, 4.305, -14.732], [3.468, 4.344, -14.662], [0.512, 4.293, -14.641], [-4.276, 6.528, -13.037], [-8.61, 6.462, -12.999], [-8.63, 10.792, -13.039], [0.032, 6.484, -12.926], [0.004, 2.112, -12.937], [-6.444, 6.534, -11.483], [-6.465, 10.768, -11.481], [-10.757, 10.757, -11.46], [-2.165, 6.445, -11.451], [-2.14, 2.189, -11.4], [-6.469, 4.335, -9.967], [2.176, 4.296, -9.936], [-10.79, 8.607, -9.938], [-6.469, 8.647, -9.92], [-2.153, 4.33, -9.882], [-4.291, 8.653, -8.416], [-8.637, 12.958, -8.412], [-4.338, 4.328, -8.397], [-8.638, 8.634, -8.398], [0.027, 4.318, -8.39], [0.005, 2.148, -6.878], [-8.642, 6.479, -6.873], [-8.646, 10.801, -6.878], [0.002, 6.487, -6.874], [-4.323, 6.493, -6.878], [-6.486, 10.809, -5.35], [-2.162, 6.486, -5.35], [-6.486, 6.486, -5.35], [2.162, 2.162, -5.35], [-2.162, 2.162, -5.35], [-10.809, 8.647, -3.822], [-2.162, 8.647, -3.822], [-6.486, 8.647, -3.822], [2.162, 4.324, -3.822], [-2.162, 4.324, -3.822], [-4.324, 8.647, -2.293], [0.0, 4.324, -2.293], [-4.324, 4.324, -2.293], [-8.647, 8.647, -2.293], [4.324, 4.324, -2.293], [-8.647, 6.486, -0.764], [0.0, 6.486, -0.764], [-4.324, 6.486, -0.764], [-8.647, 10.809, -0.764], [0.0, 2.162, -0.764], [-2.162, 6.486, 0.764], [2.162, 2.162, 0.764], [-2.162, 2.162, 0.764], [-6.486, 6.486, 0.764], [-6.486, 10.809, 0.764], [-2.162, 8.647, 2.293], [2.162, 4.324, 2.293], [-2.162, 4.324, 2.293], [-6.486, 8.647, 2.293], [-10.809, 8.647, 2.293], [0.0, 4.324, 3.822], [-8.647, 8.647, 3.822], [4.324, 4.324, 3.822], [-4.324, 4.324, 3.822], [-4.324, 8.647, 3.822], [0.0, 6.486, 5.35], [-8.647, 10.809, 5.35], [0.0, 2.162, 5.35], [-4.324, 6.486, 5.35], [-8.647, 6.486, 5.35], [2.163, 2.162, 6.874], [-6.488, 6.513, 6.878], [-6.488, 10.798, 6.882], [-2.159, 2.165, 6.881], [-2.161, 6.468, 6.867], [-2.172, 8.646, 8.357], [-10.824, 8.648, 8.403], [-2.138, 4.323, 8.412], [2.188, 4.319, 8.406], [-6.506, 8.658, 8.436], [-4.354, 4.312, 9.874], [-4.291, 8.672, 9.919], [0.048, 4.3, 9.938], [-8.702, 8.659, 9.959], [0.013, 0.0, 9.958], [-4.358, 6.469, 11.39], [0.042, 6.506, 11.429], [-8.658, 10.817, 11.514], [-8.686, 6.48, 11.478], [-0.016, 2.169, 11.503], [-2.177, 6.004, 13.1], [-6.508, 9.841, 13.138], [2.145, 2.369, 13.337], [-6.5, 6.914, 13.209], [-2.196, 2.978, 13.19], [-5.475, 8.348, 15.457], [0.99, 3.973, 15.686], [-9.074, 11.885, 15.716], [-8.413, 9.009, 15.699], [-1.905, 4.627, 15.523], [-4.819, 5.4, 15.696], [0.22, 6.819, 15.778], [-2.649, 7.575, 15.719], [-11.297, 9.676, 15.867], [-1.197, 1.733, 15.85], [-7.69, 6.113, 15.907], [-6.234, 11.18, 15.876], [-5.033, 10.043, 18.523], [-6.47, 5.014, 18.57], [-7.155, 7.922, 18.29], [-4.322, 7.151, 18.365], [-1.426, 6.458, 18.426], [1.442, 5.722, 18.611], [0.008, 0.666, 18.533], [-3.576, 4.275, 18.273], [-0.709, 3.571, 18.264], [2.174, 2.837, 18.395], [-7.941, 10.746, 18.595], [-10.066, 8.591, 18.582], [-6.205, 11.185, 21.252], [-7.625, 6.151, 21.273], [-8.337, 9.048, 21.337], [-5.499, 8.273, 21.11], [-2.594, 7.556, 21.091], [0.311, 6.843, 21.362], [-1.17, 1.815, 21.215], [-4.78, 5.393, 21.219], [-1.9, 4.691, 20.964], [1.013, 3.966, 21.156], [-9.074, 11.903, 21.31], [-11.24, 9.773, 21.147]]}}, {"contact_face": "(10-10)", "contact_strains_percent": [5.8, 3.1], "area_angstrom2": 37.4, "formula": "Cd20Te17Zn14", "electron_barrier_eV": 1.29, "hole_barrier_eV": 0.67, "interface_energy_J_per_m2": 0.23, "rough_electron_barriers_at_the_semiconductors_upper_and_lower_faces_from_the_field_in_its_middle_eV": [1.4, 1.18], "k_mesh": [4, 4, 1], "largest_force_eV_per_angstrom": 0.116, "relaxation_settled": true, "thickest_mixed_layer_angstrom": 1.2, "contact_atoms": 20, "contact_atoms_over_3.6_angstrom_from_the_semiconductors": 13, "structure_from_the_learned_potential": {"lattice_angstrom": [[4.324, 4.324, 0.0], [-4.324, 4.324, 0.0], [0.425, -0.346, 37.617]], "species": ["Cd", "Cd", "Cd", "Cd", "Te", "Te", "Zn", "Zn", "Te", "Te", "Zn", "Zn", "Te", "Te", "Zn", "Zn", "Te", "Te", "Zn", "Zn", "Te", "Te", "Zn", "Zn", "Te", "Te", "Zn", "Zn", "Te", "Te", "Zn", "Zn", "Te", "Te", "Cd", "Cd", "Te", "Cd", "Cd", "Cd", "Cd", "Cd", "Cd", "Cd", "Cd", "Cd", "Cd", "Cd", "Cd", "Cd", "Cd"], "cartesian_positions_angstrom": [[-0.177, 2.726, -13.568], [-3.059, 4.286, -13.62], [2.234, 2.164, -11.845], [2.016, 6.398, -11.767], [2.171, 4.281, -9.926], [-2.151, 4.324, -9.948], [-4.302, 4.343, -8.41], [0.004, 4.315, -8.4], [-0.002, 2.163, -6.874], [0.003, 6.491, -6.89], [2.162, 6.486, -5.35], [2.162, 2.162, -5.35], [-2.162, 4.324, -3.822], [2.162, 4.324, -3.822], [4.324, 4.324, -2.293], [0.0, 4.324, -2.293], [0.0, 2.162, -0.764], [0.0, 6.486, -0.764], [2.162, 6.486, 0.764], [2.162, 2.162, 0.764], [-2.162, 4.324, 2.293], [2.162, 4.324, 2.293], [4.324, 4.324, 3.822], [0.0, 4.324, 3.822], [0.0, 2.162, 5.35], [0.0, 6.486, 5.35], [2.161, 6.454, 6.88], [2.163, 2.192, 6.881], [-2.172, 4.322, 8.356], [2.165, 4.323, 8.458], [-0.073, 4.319, 9.92], [-4.258, 4.332, 9.948], [0.007, 6.473, 11.446], [0.001, 2.178, 11.477], [2.163, 5.799, 13.186], [2.19, 2.727, 13.223], [-2.356, 4.27, 14.465], [2.072, 4.383, 15.671], [0.101, 6.827, 15.894], [-0.665, 3.902, 16.72], [1.174, 1.661, 16.658], [1.174, 5.741, 18.393], [3.292, 3.575, 18.377], [-2.29, 4.493, 19.061], [-0.238, 2.263, 19.103], [-0.239, 6.555, 20.926], [1.92, 4.414, 20.901], [0.746, 0.984, 21.526], [-1.02, 3.564, 21.59], [3.03, 3.627, 23.463], [0.529, 5.418, 23.642]]}, "structure_relaxed_in_r2scan": {"lattice_angstrom": [[4.324, 4.324, 0.0], [-4.324, 4.324, 0.0], [0.413, -0.266, 37.734]], "species": ["Cd", "Cd", "Cd", "Cd", "Te", "Te", "Zn", "Zn", "Te", "Te", "Zn", "Zn", "Te", "Te", "Zn", "Zn", "Te", "Te", "Zn", "Zn", "Te", "Te", "Zn", "Zn", "Te", "Te", "Zn", "Zn", "Te", "Te", "Zn", "Zn", "Te", "Te", "Cd", "Cd", "Te", "Cd", "Cd", "Cd", "Cd", "Cd", "Cd", "Cd", "Cd", "Cd", "Cd", "Cd", "Cd", "Cd", "Cd"], "cartesian_positions_angstrom": [[-0.13, 2.648, -13.647], [-2.873, 4.252, -13.762], [2.097, 2.178, -11.826], [2.007, 6.427, -11.74], [2.168, 4.293, -9.904], [-2.155, 4.34, -9.924], [-4.302, 4.344, -8.39], [0.002, 4.328, -8.388], [-0.003, 2.172, -6.866], [0.002, 6.495, -6.877], [2.162, 6.486, -5.35], [2.162, 2.162, -5.35], [-2.162, 4.324, -3.822], [2.162, 4.324, -3.822], [4.324, 4.324, -2.293], [0.0, 4.324, -2.293], [0.0, 2.162, -0.764], [0.0, 6.486, -0.764], [2.162, 6.486, 0.764], [2.162, 2.162, 0.764], [-2.162, 4.324, 2.293], [2.162, 4.324, 2.293], [4.324, 4.324, 3.822], [0.0, 4.324, 3.822], [0.0, 2.162, 5.35], [0.0, 6.486, 5.35], [2.158, 6.449, 6.879], [2.164, 2.196, 6.877], [-2.173, 4.324, 8.342], [2.148, 4.321, 8.453], [-0.094, 4.301, 9.93], [-4.26, 4.343, 9.926], [-0.002, 6.486, 11.405], [-0.041, 2.156, 11.478], [2.098, 5.809, 13.222], [2.175, 2.748, 13.167], [-2.144, 4.309, 14.416], [2.136, 4.204, 15.649], [0.175, 6.718, 15.717], [-0.588, 3.911, 16.739], [0.5, 1.365, 16.278], [1.105, 5.663, 18.454], [3.588, 3.704, 18.39], [-2.138, 4.696, 19.047], [-0.273, 2.262, 19.143], [-0.349, 6.556, 21.006], [1.982, 4.47, 20.943], [0.704, 0.837, 21.518], [-0.805, 3.684, 21.62], [3.149, 3.788, 23.554], [0.538, 5.489, 23.746]]}}, {"contact_face": "(0001)", "contact_strains_percent": [5.2, -6.7], "area_angstrom2": 112.2, "formula": "Cd68Te54Zn48", "electron_barrier_eV": 1.07, "hole_barrier_eV": 0.89, "interface_energy_J_per_m2": 0.26, "rough_electron_barriers_at_the_semiconductors_upper_and_lower_faces_from_the_field_in_its_middle_eV": [1.14, 1.0], "k_mesh": [4, 2, 1], "largest_force_eV_per_angstrom": 0.08, "relaxation_settled": true, "thickest_mixed_layer_angstrom": 0.0, "contact_atoms": 68, "contact_atoms_over_3.6_angstrom_from_the_semiconductors": 55, "structure_from_the_learned_potential": {"lattice_angstrom": [[8.647, 0.0, 0.0], [0.0, 12.971, 0.0], [3.994, -3.572, 40.868]], "species": ["Cd", "Cd", "Cd", "Cd", "Cd", "Cd", "Cd", "Cd", "Cd", "Cd", "Cd", "Cd", "Cd", "Cd", "Cd", "Cd", "Cd", "Cd", "Cd", "Cd", "Cd", "Cd", "Te", "Te", "Te", "Te", "Te", "Te", "Zn", "Zn", "Zn", "Zn", "Zn", "Zn", "Te", "Te", "Te", "Te", "Te", "Te", "Zn", "Zn", "Zn", "Zn", "Zn", "Zn", "Te", "Te", "Te", "Te", "Te", "Te", "Zn", "Zn", "Zn", "Zn", "Zn", "Zn", "Te", "Te", "Te", "Te", "Te", "Te", "Zn", "Zn", "Zn", "Zn", "Zn", "Zn", "Te", "Te", "Te", "Te", "Te", "Te", "Zn", "Zn", "Zn", "Zn", "Zn", "Zn", "Te", "Te", "Te", "Te", "Te", "Te", "Zn", "Zn", "Zn", "Zn", "Zn", "Zn", "Te", "Te", "Te", "Te", "Te", "Te", "Zn", "Zn", "Zn", "Zn", "Zn", "Zn", "Te", "Te", "Te", "Te", "Te", "Te", "Zn", "Zn", "Zn", "Zn", "Zn", "Zn", "Te", "Te", "Te", "Te", "Te", "Te", "Cd", "Cd", "Cd", "Cd", "Cd", "Cd", "Cd", "Cd", "Cd", "Cd", "Cd", "Cd", "Cd", "Cd", "Cd", "Cd", "Cd", "Cd", "Cd", "Cd", "Cd", "Cd", "Cd", "Cd", "Cd", "Cd", "Cd", "Cd", "Cd", "Cd", "Cd", "Cd", "Cd", "Cd", "Cd", "Cd", "Cd", "Cd", "Cd", "Cd", "Cd", "Cd", "Cd", "Cd", "Cd", "Cd"], "cartesian_positions_angstrom": [[3.678, 1.147, -17.701], [7.773, 3.725, -17.636], [4.35, 8.957, -17.363], [4.923, 3.696, -17.568], [8.454, 11.387, -17.722], [3.145, 6.405, -17.462], [0.756, 1.172, -17.572], [0.277, 6.351, -17.364], [5.595, 11.506, -17.234], [6.014, 6.259, -17.021], [7.227, 8.912, -17.048], [1.479, 8.933, -16.964], [2.558, 11.636, -16.768], [2.033, 3.729, -17.217], [6.55, 1.264, -16.794], [4.481, 13.01, -14.92], [8.597, 12.879, -15.009], [0.479, 4.324, -14.867], [3.695, 4.37, -14.898], [5.816, 8.634, -14.568], [2.858, 8.739, -14.494], [0.006, 8.619, -14.498], [4.319, 2.201, -13.099], [4.282, 6.492, -13.049], [4.38, 10.856, -13.002], [0.014, 2.114, -13.117], [-0.005, 6.33, -12.901], [0.015, 10.952, -12.909], [6.504, 2.177, -11.562], [2.157, 2.132, -11.543], [2.2, 10.87, -11.416], [6.445, 6.433, -11.422], [2.16, 6.478, -11.389], [6.51, 10.845, -11.381], [2.178, 4.275, -9.954], [6.484, 8.635, -9.947], [6.479, 0.06, -9.94], [2.174, 8.672, -9.941], [6.47, 4.275, -9.942], [2.186, 0.047, -9.92], [0.007, 4.317, -8.42], [8.649, 0.016, -8.408], [0.004, 8.647, -8.401], [4.331, 8.648, -8.393], [4.318, 4.304, -8.396], [4.338, 0.022, -8.384], [4.323, 2.166, -6.861], [4.324, 6.477, -6.89], [4.328, 10.816, -6.888], [0.001, 2.169, -6.882], [0.001, 6.479, -6.894], [8.645, 10.816, -6.895], [6.486, 10.809, -5.35], [6.486, 2.162, -5.35], [6.486, 6.486, -5.35], [2.162, 10.809, -5.35], [2.162, 2.162, -5.35], [2.162, 6.486, -5.35], [6.486, 12.971, -3.822], [6.486, 4.324, -3.822], [6.486, 8.647, -3.822], [2.162, 12.971, -3.822], [2.162, 4.324, -3.822], [2.162, 8.647, -3.822], [0.0, 8.647, -2.293], [0.0, 0.0, -2.293], [0.0, 4.324, -2.293], [4.324, 8.647, -2.293], [4.324, 0.0, -2.293], [4.324, 4.324, -2.293], [0.0, 10.809, -0.764], [0.0, 2.162, -0.764], [0.0, 6.486, -0.764], [4.324, 10.809, -0.764], [4.324, 2.162, -0.764], [4.324, 6.486, -0.764], [2.162, 6.486, 0.764], [2.162, 10.809, 0.764], [2.162, 2.162, 0.764], [6.486, 6.486, 0.764], [6.486, 10.809, 0.764], [6.486, 2.162, 0.764], [2.162, 8.647, 2.293], [2.162, 12.971, 2.293], [2.162, 4.324, 2.293], [6.486, 8.647, 2.293], [6.486, 12.971, 2.293], [6.486, 4.324, 2.293], [4.324, 4.324, 3.822], [4.324, 8.647, 3.822], [4.324, 0.0, 3.822], [8.647, 4.324, 3.822], [8.647, 8.647, 3.822], [8.647, 0.0, 3.822], [4.324, 6.486, 5.35], [4.324, 10.809, 5.35], [4.324, 2.162, 5.35], [8.647, 6.486, 5.35], [8.647, 10.809, 5.35], [8.647, 2.162, 5.35], [6.484, 2.165, 6.873], [6.485, 6.481, 6.858], [6.485, 10.808, 6.868], [2.163, 2.157, 6.874], [2.162, 6.501, 6.882], [2.161, 10.793, 6.875], [6.472, 8.636, 8.38], [6.502, 4.332, 8.398], [2.166, 4.323, 8.401], [6.467, -0.002, 8.401], [2.152, 12.957, 8.406], [2.17, 8.654, 8.44], [4.336, 4.348, 9.904], [8.611, 8.63, 9.916], [8.638, 12.948, 9.912], [0.011, 4.321, 9.934], [4.303, 12.936, 9.934], [4.358, 8.64, 9.954], [4.337, 2.168, 11.401], [8.443, 10.795, 11.427], [8.608, 2.145, 11.453], [4.386, 6.476, 11.475], [0.084, 6.483, 11.478], [4.358, 10.8, 11.521], [2.025, 10.373, 13.024], [2.167, 2.428, 13.19], [2.246, 6.772, 13.35], [6.614, 6.456, 13.336], [6.446, 2.157, 13.323], [6.389, 10.88, 13.572], [5.57, 4.353, 15.103], [8.32, 3.478, 15.25], [7.357, 8.584, 15.208], [2.596, 4.416, 15.343], [4.133, 1.667, 15.298], [3.118, 11.887, 15.28], [4.536, 7.132, 15.363], [0.148, 11.164, 15.373], [2.061, 8.84, 15.423], [1.116, 1.003, 15.518], [0.307, 6.274, 15.685], [6.706, 0.267, 15.616], [5.013, 9.991, 16.204], [7.281, 5.036, 17.918], [4.395, 5.165, 17.717], [5.7, 2.29, 17.836], [0.344, 8.518, 17.868], [2.774, 2.303, 18.016], [4.548, 12.416, 17.852], [8.503, 1.961, 17.995], [7.271, 11.138, 17.927], [1.536, 5.045, 18.21], [6.14, 7.789, 18.103], [1.526, 12.167, 17.939], [3.191, 8.303, 18.049], [0.644, 6.488, 20.705], [1.854, 9.056, 20.902], [0.192, 11.579, 20.518], [1.369, 1.251, 20.619], [2.49, 3.846, 21.164], [3.585, 6.356, 20.331], [4.74, 9.03, 20.546], [3.075, 11.559, 20.411], [4.257, 1.253, 20.546], [5.364, 3.907, 20.491], [6.403, 6.459, 21.289], [7.61, 8.962, 20.52], [5.936, 11.637, 20.558], [7.121, 1.242, 20.749], [8.285, 3.844, 20.542]]}, "structure_relaxed_in_r2scan": {"lattice_angstrom": [[8.647, 0.0, 0.0], [0.0, 12.971, 0.0], [3.775, -3.58, 40.862]], "species": ["Cd", "Cd", "Cd", "Cd", "Cd", "Cd", "Cd", "Cd", "Cd", "Cd", "Cd", "Cd", "Cd", "Cd", "Cd", "Cd", "Cd", "Cd", "Cd", "Cd", "Cd", "Cd", "Te", "Te", "Te", "Te", "Te", "Te", "Zn", "Zn", "Zn", "Zn", "Zn", "Zn", "Te", "Te", "Te", "Te", "Te", "Te", "Zn", "Zn", "Zn", "Zn", "Zn", "Zn", "Te", "Te", "Te", "Te", "Te", "Te", "Zn", "Zn", "Zn", "Zn", "Zn", "Zn", "Te", "Te", "Te", "Te", "Te", "Te", "Zn", "Zn", "Zn", "Zn", "Zn", "Zn", "Te", "Te", "Te", "Te", "Te", "Te", "Zn", "Zn", "Zn", "Zn", "Zn", "Zn", "Te", "Te", "Te", "Te", "Te", "Te", "Zn", "Zn", "Zn", "Zn", "Zn", "Zn", "Te", "Te", "Te", "Te", "Te", "Te", "Zn", "Zn", "Zn", "Zn", "Zn", "Zn", "Te", "Te", "Te", "Te", "Te", "Te", "Zn", "Zn", "Zn", "Zn", "Zn", "Zn", "Te", "Te", "Te", "Te", "Te", "Te", "Cd", "Cd", "Cd", "Cd", "Cd", "Cd", "Cd", "Cd", "Cd", "Cd", "Cd", "Cd", "Cd", "Cd", "Cd", "Cd", "Cd", "Cd", "Cd", "Cd", "Cd", "Cd", "Cd", "Cd", "Cd", "Cd", "Cd", "Cd", "Cd", "Cd", "Cd", "Cd", "Cd", "Cd", "Cd", "Cd", "Cd", "Cd", "Cd", "Cd", "Cd", "Cd", "Cd", "Cd", "Cd", "Cd"], "cartesian_positions_angstrom": [[3.638, 1.128, -17.775], [7.746, 3.709, -17.666], [4.35, 8.973, -17.305], [4.91, 3.69, -17.582], [8.485, 11.301, -17.855], [3.127, 6.423, -17.559], [0.666, 1.163, -17.744], [0.284, 6.323, -17.316], [5.582, 11.53, -17.307], [5.988, 6.27, -17.116], [7.228, 8.914, -16.959], [1.472, 8.908, -16.885], [2.472, 11.664, -16.592], [2.019, 3.672, -17.254], [6.535, 1.278, -16.712], [4.551, 12.975, -14.956], [8.623, 12.871, -15.085], [0.568, 4.329, -14.874], [3.603, 4.389, -14.92], [5.817, 8.635, -14.509], [2.831, 8.786, -14.426], [0.003, 8.638, -14.416], [4.323, 2.192, -13.138], [4.295, 6.493, -13.042], [4.382, 10.872, -12.97], [0.014, 2.105, -13.141], [-0.018, 6.31, -12.876], [-0.001, 10.995, -12.88], [6.498, 2.172, -11.603], [2.162, 2.126, -11.585], [2.189, 10.882, -11.414], [6.438, 6.418, -11.416], [2.159, 6.475, -11.399], [6.51, 10.856, -11.362], [2.183, 4.266, -9.957], [6.484, 8.629, -9.943], [6.476, 0.077, -9.926], [2.171, 8.673, -9.939], [6.466, 4.257, -9.935], [2.187, 0.061, -9.91], [0.01, 4.313, -8.434], [8.647, 0.021, -8.413], [0.002, 8.647, -8.408], [4.328, 8.648, -8.401], [4.315, 4.297, -8.4], [4.337, 0.027, -8.384], [4.323, 2.166, -6.846], [4.324, 6.478, -6.886], [4.326, 10.815, -6.881], [0.002, 2.17, -6.872], [0.002, 6.477, -6.893], [8.646, 10.817, -6.889], [6.486, 10.809, -5.35], [6.486, 2.162, -5.35], [6.486, 6.486, -5.35], [2.162, 10.809, -5.35], [2.162, 2.162, -5.35], [2.162, 6.486, -5.35], [6.486, 12.971, -3.822], [6.486, 4.324, -3.822], [6.486, 8.647, -3.822], [2.162, 12.971, -3.822], [2.162, 4.324, -3.822], [2.162, 8.647, -3.822], [0.0, 8.647, -2.293], [0.0, 0.0, -2.293], [0.0, 4.324, -2.293], [4.324, 8.647, -2.293], [4.324, 0.0, -2.293], [4.324, 4.324, -2.293], [0.0, 10.809, -0.764], [0.0, 2.162, -0.764], [0.0, 6.486, -0.764], [4.324, 10.809, -0.764], [4.324, 2.162, -0.764], [4.324, 6.486, -0.764], [2.162, 6.486, 0.764], [2.162, 10.809, 0.764], [2.162, 2.162, 0.764], [6.486, 6.486, 0.764], [6.486, 10.809, 0.764], [6.486, 2.162, 0.764], [2.162, 8.647, 2.293], [2.162, 12.971, 2.293], [2.162, 4.324, 2.293], [6.486, 8.647, 2.293], [6.486, 12.971, 2.293], [6.486, 4.324, 2.293], [4.324, 4.324, 3.822], [4.324, 8.647, 3.822], [4.324, 0.0, 3.822], [8.647, 4.324, 3.822], [8.647, 8.647, 3.822], [8.647, 0.0, 3.822], [4.324, 6.486, 5.35], [4.324, 10.809, 5.35], [4.324, 2.162, 5.35], [8.647, 6.486, 5.35], [8.647, 10.809, 5.35], [8.647, 2.162, 5.35], [6.484, 2.162, 6.882], [6.485, 6.484, 6.868], [6.486, 10.814, 6.876], [2.163, 2.159, 6.884], [2.161, 6.506, 6.892], [2.16, 10.795, 6.882], [6.474, 8.644, 8.383], [6.501, 4.333, 8.395], [2.16, 4.328, 8.398], [6.47, -0.002, 8.406], [2.153, 12.957, 8.407], [2.168, 8.661, 8.441], [4.332, 4.363, 9.905], [8.612, 8.644, 9.931], [8.644, 12.951, 9.932], [0.006, 4.322, 9.943], [4.303, 12.94, 9.944], [4.355, 8.654, 9.968], [4.329, 2.178, 11.391], [8.439, 10.803, 11.452], [8.603, 2.152, 11.464], [4.387, 6.49, 11.471], [0.083, 6.489, 11.47], [4.365, 10.815, 11.545], [2.03, 10.372, 13.045], [2.172, 2.434, 13.203], [2.241, 6.758, 13.354], [6.615, 6.456, 13.335], [6.425, 2.171, 13.335], [6.377, 10.885, 13.643], [5.635, 4.38, 15.09], [8.362, 3.441, 15.235], [7.32, 8.591, 15.226], [2.641, 4.437, 15.276], [4.174, 1.655, 15.285], [3.137, 11.864, 15.298], [4.53, 7.124, 15.357], [0.178, 11.177, 15.378], [2.009, 8.791, 15.41], [1.156, 0.996, 15.497], [0.27, 6.248, 15.67], [6.78, 0.305, 15.629], [4.964, 9.96, 16.285], [7.276, 5.002, 17.902], [4.38, 5.124, 17.645], [5.75, 2.294, 17.844], [0.33, 8.447, 17.861], [2.826, 2.336, 17.993], [4.588, 12.452, 17.831], [8.574, 2.032, 18.005], [7.299, 11.041, 17.923], [1.522, 5.06, 18.221], [6.127, 7.747, 18.101], [1.513, 12.282, 17.954], [3.173, 8.208, 18.035], [0.654, 6.476, 20.791], [1.843, 9.078, 20.944], [0.19, 11.582, 20.526], [1.374, 1.259, 20.639], [2.514, 3.873, 21.255], [3.595, 6.316, 20.243], [4.738, 9.002, 20.532], [3.068, 11.56, 20.305], [4.257, 1.26, 20.582], [5.375, 3.93, 20.485], [6.339, 6.495, 21.432], [7.618, 8.944, 20.503], [5.926, 11.642, 20.496], [7.117, 1.247, 20.735], [8.308, 3.848, 20.552]]}}], "notes_on_the_results": {"notes": ["in cells 1, 2, 3 and 4 the two interfaces together are rich in the semiconductor's anions, as the search could choose among a face's endings and add atoms; a real contact with fewer to draw on could have another barrier", "in 1 of its 4 cells the two crystals have mixed, so the interface isn't abrupt: the barrier there is that of the mixed layer found, and not of the contact's own crystal and face, and the interface energy includes the heat of that reaction, as far as this thin cell and short search let it go", "the search could add or remove atoms at the chemical potentials given, as if from a reservoir, and the interface energy includes what that gained; had the two crystals been their only source, with pure elements left over, the same cells would give 0.53 J/m², or less if those elements reacted in turn", "the calculated gap is 0.2 to 0.4 eV narrower than the measured one"]}, "run_times": ["structure search with the learned potential PET-MAD, 4 runs (51 to 170 atoms): 365 to 1,146 s each on 16 vCPUs (AMD EPYC, Intel Xeon).", "r²SCAN relaxation in our DFT code, 2 runs (170 atoms): 229 to 515 s each on 60 vCPUs (AMD EPYC).", "r²SCAN single point in our DFT code (170 atoms): 736 s on 60 vCPUs (AMD EPYC).", "r²SCAN relaxation in our DFT code, 2 runs (51 to 143 atoms): 47 to 361 s each on 16 vCPUs (Intel Xeon).", "r²SCAN single point in our DFT code, 2 runs (143 to 170 atoms): 164 to 263 s each on 60 vCPUs (AMD EPYC).", "r²SCAN single point in our DFT code (51 atoms): 38 s on 16 vCPUs (AMD EPYC)."]}